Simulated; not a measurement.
{"formula": "Ba2AuZn4Ge3", "space_group": "P-4m2", "property": "orbital make-up of the electronic states", "method": {"name": "r²SCAN, with Löwdin's projections of the states", "program": "our DFT code", "known_error": "In our tests on 61 crystals, our DFT code and VASP agreed within 0.05 eV on a centre and 1 point on a share nine times in ten, but another choice of orbitals often changes a share by 10 to 60% of itself, and typically moves a centre by 0.1 eV, or by 0.3 for an early metal's d and 0.7 for a metal's p."}, "notes": ["Our DFT code projects the states on free atoms' orbitals, made orthogonal by Löwdin's method, and our own script averages over energy, so counts and shares are approximate.", "A shell's centre is the mean energy of the middle 80% of its filled states, over all its element's atoms, and its marks are the means around their 10% and 90% points. Its count includes its share of the bonds, so a formally empty shell has one too.", "In our tests against measurement (in arXiv:1505.05245 and arXiv:2007.11150), r²SCAN put the d states of Zn and Cd 1.6 to 3.2 eV too high.", "Energies are from the Fermi level, and states are counted down to −12 eV, or −17 for Ba 5p, Zn 3d, Ge 4s and Ge 4p. A shell may have gaps between its marks, so its centre is a mean and needn't be a level. Weight in a distant band can pull a mark far out, and the centre too.", "Densities of states are of both spins, and are converged to about 5%, except beside narrow peaks and in dips. Those at the Fermi level are averaged over about 0.1 eV, so beside a steep edge they take in its tail.", "The rest of the states lies in shells that aren't named, such as most elements' outer s, or in no orbital, as between the atoms. Most metals' empty p shells aren't projected on, so their neighbours' counts and shares take in part of that weight.", "The empty d shell of Ba is projected on for the shares, and not for the counts.", "The d shell of Ba is wide enough to take in part of the neighbours' states, so its weight at the Fermi level can be too high.", "These states are calculated without spin–orbit coupling, which would split Au 5d and Ba 5p."], "values": {"filled_shells": {"Ba 5p": {"electrons_per_atom": 6.0, "centre_eV": -13.68, "lower_mark_eV": -13.8, "upper_mark_eV": -12.7}, "Au 5d": {"electrons_per_atom": 9.8, "centre_eV": -4.92, "lower_mark_eV": -6.3, "upper_mark_eV": -3.9}, "Zn 3d": {"electrons_per_atom": 10.0, "centre_eV": -7.59, "lower_mark_eV": -7.8, "upper_mark_eV": -7.3}, "Ge 4s": {"electrons_per_atom": 1.7, "centre_eV": -8.43, "lower_mark_eV": -9.9, "upper_mark_eV": -3.8}, "Ge 4p": {"electrons_per_atom": 4.0, "centre_eV": -2.52, "lower_mark_eV": -6.2, "upper_mark_eV": -0.7}}, "states_at_the_fermi_level_per_eV_per_atom": 0.34, "mean_states_per_eV_per_atom_in_ranges_from_the_fermi_level": {"−1.5 to 0 eV": 0.36, "−0.3 to 0 eV": 0.22, "0 to 0.3 eV": 0.46, "0 to 1.5 eV": 0.27}, "shares_at_the_fermi_level_percent": {"Ge 4p": 33, "Ba 5d": 30, "Au 5d": 2, "Ge 4s": 2, "Zn 3d": 1, "the rest": 32}, "states_at_the_fermi_level_per_eV_per_atom_of_its_element": {"Ba 5d": 0.51, "Au 5d": 0.06, "Zn 3d": 0.01, "Ge 4s": 0.017, "Ge 4p": 0.38}}, "structure": {"cell": {"a": 4.58, "c": 10.398}, "sites": [["Ba", "2g", 0, 0.5, 0.2519], ["Au", "1a", 0, 0, 0], ["Zn", "1c", 0.5, 0.5, 0.5], ["Zn", "1d", 0, 0, 0.5], ["Zn", "2g", 0, 0.5, 0.8761], ["Ge", "1b", 0.5, 0.5, 0], ["Ge", "2g", 0, 0.5, 0.6293]], "relaxed_in": "r²SCAN", "starting_structure": "a calculated one from the Alexandria database"}, "ground_state": {"method": "r²SCAN", "program": "our DFT code", "energy_above_hull_meV_per_atom": 29, "magnetic_order": "none"}, "notes_on_the_results": {"notes": ["Within 1.5 eV of the Fermi level the density of states, per eV and atom and averaged over about 0.1 eV, is highest (0.55) at the lower end of that range. Within 1.5 eV of the Fermi level it is lowest (0.15) at +0.95 eV."]}, "run_times": {"this_property": ["Our DFT code, r²SCAN single point with density of states, 2 runs (10 atoms, 256 k-points, 1,372-point k-mesh for the density of states): 34 to 39 s each on 16 vCPUs (AMD EPYC).", "Of these, the runs added for the analysis of the shells (methods run: r²SCAN) used 10 vCPU-minutes.", "Of these, the runs added for the analysis of the Fermi level (methods run: r²SCAN) used 9.1 vCPU-minutes.", "A calculation may also rest on runs that weren't added for it."]}}